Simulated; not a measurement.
{"formula": "C18H15F3O2S2", "space_group": "P-1", "property": "Bader charges", "method": {"name": "r²SCAN+rVV10, with Bader's analysis of the density", "program": "our DFT code", "known_error": "In our tests on over 100 crystals, our DFT code's and VASP's mean charges of an element differed by 0.01 e in the median, and by about 0.3 e at most, in perchlorates, where our DFT code's match a calculation with all the electrons."}, "notes": ["Sites are numbered by element in the order of the structure's list, and are given only where an element's atoms differ by 0.05 e or more.", "A Bader charge is not an oxidation state: in a salt it's usually smaller, and in an alloy it also counts how the atoms share the space.", "Our own script averages the atoms' charges, and gives any maximum of the density on a bond between two like atoms of a non-metal or metalloid to those atoms.", "The remaining notes are on the crystal's structure and ground state.", "In a crystal of molecules, the gap in r²SCAN+rVV10 was typically 35 to 45% narrower than by G₀W₀ in our tests."], "structure": {"cell": {"a": 7.251, "b": 9.967, "c": 12.319, "alpha": 103.74, "beta": 107.89, "gamma": 94.78}, "sites": [["C", "2i", 0.1015, 0.3263, 0.36], ["C", "2i", 0.089, 0.4792, 0.665], ["C", "2i", 0.086, 0.6229, 0.6912], ["C", "2i", 0.1932, 0.9566, 0.1247], ["C", "2i", 0.2364, 0.9836, 0.5294], ["C", "2i", 0.2547, 0.4278, 0.7184], ["C", "2i", 0.242, 0.9434, 0.4151], ["C", "2i", 0.2264, 0.4062, 0.0089], ["C", "2i", 0.2556, 0.7172, 0.7691], ["C", "2i", 0.2583, 0.9416, 0.9155], ["C", "2i", 0.2681, 0.872, 0.8009], ["C", "2i", 0.2919, 0.9538, 0.728], ["C", "2i", 0.3048, 0.9044, 0.6088], ["C", "2i", 0.3224, 0.8258, 0.3794], ["C", "2i", 0.4215, 0.5205, 0.8008], ["C", "2i", 0.3857, 0.786, 0.5722], ["C", "2i", 0.4212, 0.6645, 0.8236], ["C", "2i", 0.396, 0.7485, 0.4585], ["H", "2i", 0.0411, 0.5936, 0.3959], ["H", "2i", 0.1349, 1.044, 0.0955], ["H", "2i", 0.1157, 0.4506, -0.0477], ["H", "2i", 0.09, 0.9033, 0.1552], ["H", "2i", 0.1768, 0.0763, 0.5578], ["H", "2i", 0.1871, 1.0062, 0.3554], ["H", "2i", 0.1548, 0.3317, 0.0415], ["H", "2i", 0.2532, 0.3156, 0.6988], ["H", "2i", 0.3131, 0.3554, 0.958], ["H", "2i", 0.2948, 0.1138, 0.8457], ["H", "2i", 0.3342, -0.0054, 0.1958], ["H", "2i", 0.331, 0.7948, 0.2908], ["H", "2i", 0.445, 0.7253, 0.6328], ["H", "2i", 0.4622, 0.6585, 0.4315], ["H", "2i", 0.4506, 0.2609, 0.1154], ["O", "2i", 0.2717, 0.0711, 0.9531], ["O", "2i", 0.3027, 0.092, 0.7629], ["S", "2i", 0.2177, 0.8304, 0.001], ["S", "2i", 0.3809, 0.5529, 0.1279], ["F", "2i", 0.089, 0.245, 0.432], ["F", "2i", 0.1595, 0.2476, 0.2743], ["F", "2i", 0.2517, 0.4321, 0.4246]], "relaxed_in": "r²SCAN+rVV10", "starting_structure": "a measured one from the Crystallography Open Database"}, "values": {"mean_charges_e": {"C": 0.14, "H": 0.11, "O": -1.21, "S": 0.11, "F": -0.68}, "charges_of_unlike_sites_e": {"C1": 1.81, "C2": -0.01, "C3": -0.01, "C4": -0.14, "C5": -0.02, "C6": -0.01, "C7": -0.02, "C8": -0.15, "C9": 0.01, "C10": 0.79, "C11": 0.02, "C12": 0.61, "C13": -0.01, "C14": -0.04, "C15": -0.19, "C16": -0.04, "C17": -0.01, "C18": -0.02, "H1": 0.1, "H2": 0.1, "H3": 0.06, "H4": 0.06, "H5": 0.08, "H6": 0.06, "H7": 0.07, "H8": 0.08, "H9": 0.07, "H10": 0.65, "H11": 0.06, "H12": 0.06, "H13": 0.08, "H14": 0.07, "H15": 0.1}, "mean_basin_volumes_Å3": {"C": 9.9, "H": 6.0, "O": 16.1, "S": 26.0, "F": 15.0}}, "ground_state": {"method": "r²SCAN+rVV10", "program": "our DFT code", "energy_above_hull_meV_per_atom": 206, "magnetic_order": "none"}, "notes_on_the_results": {"notes": ["The basins leave out 2% of the cell, where the density is under 0.001 electrons per bohr³.", "The remaining notes are on the crystal's structure and ground state.", "Its volume ends 8% smaller than in the measured structure from which it began. The calculation leaves out thermal and zero-point expansion."]}, "run_times": {"this_property": ["Our DFT code, r²SCAN+rVV10 single point with Bader charges (80 atoms, 60 k-points): 92 s on 16 vCPUs (Intel Xeon)."]}}